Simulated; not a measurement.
{"title": "Diffusion of Na through Ir, by vacancies", "series": ["Guests in Ir, on the host's site", "Na in elemental metals, on the host's site"], "method": "Plane-wave PAW DFT in our DFT code, in a neutral periodic cell of the ideal crystal, of fixed size, at 0 K, with no zero-point energy or spin–orbit coupling. The learned potential PET-OMat-S 1.0 proposed starting structures, and gives none of the values. r²SCAN relaxed them with quicker settings: a 2×2×2 k-mesh, a smearing of 0.2 eV, coarser grids, larger cores for a host's late metals, and plane waves that fade out around 390 eV. r²SCAN's energies are single points at those structures, on a 6×6×6 mesh (interpolated from a coarser one) with that cutoff at 570 eV and a search for lower electronic and magnetic states, and are extrapolated from a smearing of 0.1 eV to none. PBEsol, RPBE and optB86b-vdW gave single points on the coarse mesh, with spin only where r²SCAN has moments and with those structures stretched to each one's own lattice, and take r²SCAN's correction for the mesh.", "search": "The potential found 3 forms and tried 19 paths between them. r²SCAN then made 4 relaxations, screened the saddles that could matter by single points, and made 4 climbing-image elastic bands, from bent starts. No saddle's vibrations were calculated. The search allows one vacancy, within 4.9 Å of the guest, and at most one host atom on a wrong site, so it leaves out clusters of vacancies. This is diffusion through the perfect lattice, while in a real film grain boundaries are often much faster.", "definitions": "The migration barrier is the highest saddle of the lowest path found on which the guest can travel without end, over the defect's lowest form. The pair has to travel as a whole, so the vacancy must also get round the guest, or leave it and come back. A binding energy is positive where the two attract. The activation energies are the highest saddle over the lone guest on its site, with and without the cost of making the vacancy, and hold at low temperature while few guests are paired. But where a vacancy costs less than the binding energy, most guests on these sites are paired in equilibrium, so the one with equilibrium vacancies counts from the pair, and equals the migration barrier. Clusters aren't allowed for. A guest that prefers another sort of site has to pay that difference too. A removed host atom joins the host. A relaxation volume is by how much the defect would swell a free crystal, and directions are on the conventional cell's three axes.", "known_errors": "Against measurements, the main method's activation energies were 7% off on average (0.23 eV, and at worst 32% too low, for Pt in Pt) for self-diffusion in 9 metals, and 6% off on average (0.22 eV, and at worst 17% too high, for Al in Zr) for 14 solutes in Ni, W, Ti and Zr. Differences between guests in one host were off by 0.28 eV, which is 74% of their mean size, and 10 of the 11 over 0.3 eV had the right sign. That misses our mark for the differences. The barrier wasn't checked apart from the other terms. In tests, a final mesh 1.6 times as dense moved 9 barriers by 0.01 eV on average (0.4% of their size, and 0.03 eV at most), and 21 vacancies' formation energies by 0.03 eV on average (1.4% of their size, and 0.13 eV at most). Cells of twice the size moved 14 barriers by 0.09 eV on average (3.0% of their size, and 0.39 eV at most), and 12 vacancies' formation energies by 0.07 eV on average (2.3% of their size, and 0.29 eV at most). VASP in our DFT code's place moved 7 barriers by 0.01 eV on average (0.3% of their size, and 0.02 eV at most), and 4 vacancies' formation energies by 0.01 eV on average (0.3% of their size, and 0.02 eV at most). The search can miss a lower path or form. Of 53 routes that a test searched again, twice as hard and with other potentials, 4 ended with a saddle or a resting form over 0.1 eV lower, and 2 with one that much higher, by up to 23% of the barrier. Binding energies are less sure in proportion. The denser mesh moved 7 of them by 0.03 eV on average (9% of their size, and 0.06 eV at most), and the larger cells moved 10 by 0.04 eV (10%, and 0.14 eV at most).", "host": {"name": "Ir", "structure": "face-centred cubic", "space_group": "Fm-3m (225)", "r²SCAN lattice constants, Å": [3.845, 3.845, 3.845], "r²SCAN bulk modulus, GPa": 377, "supercell": "108 sites, at least 11.53 Å from their images"}, "values": {"migration barrier, eV": {"r²SCAN": 2.47, "PBEsol": 2.62, "RPBE": 2.3, "optB86b-vdW": 2.42}, "vacancy's formation energy, eV": {"r²SCAN": 1.66, "PBEsol": 1.84, "RPBE": 1.48, "optB86b-vdW": 1.75}, "activation energy with equilibrium vacancies, eV": {"r²SCAN": 4.11, "PBEsol": 4.46, "RPBE": 3.72, "optB86b-vdW": 4.16}, "binding energy of the lowest pair, eV": {"r²SCAN": 0.02, "PBEsol": 0.0, "RPBE": 0.06, "optB86b-vdW": 0.01}, "activation energy at a fixed concentration of vacancies, eV": {"r²SCAN": 2.46, "PBEsol": 2.62, "RPBE": 2.24, "optB86b-vdW": 2.41}, "r²SCAN binding energy of a pair 4.71 Å apart, partly with the quicker settings, eV": -0.1, "the path's highest hop that moves the guest": {"in which": "the guest moves 2.24 Å", "its top over the lowest pair, eV": {"r²SCAN": 0.61, "PBEsol": 0.62, "RPBE": 0.57, "optB86b-vdW": 0.62}}, "directions": "That barrier is for travel in all three dimensions.", "agreement": "r²SCAN, PBEsol, RPBE and optB86b-vdW put the migration barrier from 2.30 to 2.62 eV, a spread of 13% of r²SCAN's value."}, "rates": {"about": "Each is log₁₀ of a rate in s⁻¹, as ν exp(−E/kT) with that functional's energy. ν is 3 THz, the frequency in a sine-shaped well of the limiting hop's r²SCAN height, length and mass. That leaves out the entropy and the number of equivalent hops, which can add two or more decades, and an error of 0.1 eV is 0.75 decades at 400 °C.", "one pair's passages over the highest saddle": {"100 °C": {"r²SCAN": -20.9, "PBEsol": -22.9, "RPBE": -18.6, "optB86b-vdW": -20.2}, "400 °C": {"r²SCAN": -6.0, "PBEsol": -7.1, "RPBE": -4.7, "optB86b-vdW": -5.6}, "800 °C": {"r²SCAN": 0.9, "PBEsol": 0.2, "RPBE": 1.7, "optB86b-vdW": 1.1}}, "one guest atom's, with equilibrium vacancies": {"100 °C": {"r²SCAN": -43.1, "PBEsol": -47.8, "RPBE": -37.7, "optB86b-vdW": -43.7}, "400 °C": {"r²SCAN": -18.3, "PBEsol": -20.9, "RPBE": -15.4, "optB86b-vdW": -18.7}, "800 °C": {"r²SCAN": -6.8, "PBEsol": -8.5, "RPBE": -5.0, "optB86b-vdW": -7.0}}}, "the lowest form, in r²SCAN": {"form": "The guest is on a site of Ir, 0.24 Å from its centre. Empty site: Ir (2.5 Å from the guest).", "guest's nearest atoms' distances, Å": {"Ir": [2.68, 2.68, 2.68, 2.68, 2.74, 2.74, 2.85, 2.85, 2.85, 2.85, 2.94]}, "guest's Bader charge, e": 0.77, "guest's Bader volume, Å³": 6.3, "guest's moment, μB": 0.0, "relaxation volume, Å³": -3.0, "atoms around the guest (x y z from it, Å)": "Ir 0.17 -1.79 1.98; Ir 0.17 -1.79 -1.99; Ir -1.79 0.17 1.99; Ir -1.79 0.17 -1.99; Ir -1.78 2.09 0.00; Ir 2.09 -1.78 0.00; Ir 2.09 0.17 1.92; Ir 0.17 2.09 1.92; Ir 0.17 2.09 -1.92; Ir 2.10 0.17 -1.92; Ir 2.08 2.08 0.00"}, "the highest saddle, in r²SCAN": {"on a hop in which": "an atom of Ir moves 2.62 Å", "that atom's nearest atoms' distances, Å": {"Ir": [2.46, 2.48, 2.49, 2.51, 2.84, 2.95, 2.96, 2.99]}, "guest's nearest atoms' distances, Å": {"Ir": [2.67, 2.68, 2.69, 2.69, 2.75, 2.75, 2.84, 2.84, 2.85, 2.86, 2.93, 3.37]}, "guest's Bader charge, e": 0.77, "guest's Bader volume, Å³": 6.3, "guest's moment, μB": 0.0, "relaxation volume, Å³": 0.2, "atoms around the guest (x y z from it, Å)": "Ir -1.96 0.10 -1.81; Ir 1.99 -1.78 0.18; Ir 1.99 0.17 -1.80; Ir -2.02 -1.75 0.31; Ir 0.01 -1.76 2.11; Ir 0.00 2.10 -1.78; Ir 1.92 0.17 2.09; Ir 1.92 2.09 0.16; Ir -1.93 2.09 0.15; Ir -1.93 0.18 2.10; Ir -0.01 2.08 2.06; Ir -1.03 -2.70 -1.74"}, "path": {"about": "Energies here are r²SCAN's with the quicker settings, over form A, which is the lowest with the final ones. These hops can be repeated without end, and each round advances the guest by 1.36 Å along [1 0 1] on average.", "forms": {"A": {"energy, eV": 0.0, "form": "The guest is on a site of Ir, 0.24 Å from its centre. Empty site: Ir (2.5 Å from the guest)."}, "B": {"energy, eV": 0.12, "form": "The guest is on a site of Ir, 0.01 Å from its centre. Empty site: Ir (4.7 Å from the guest)."}}, "hops": [{"from": "A", "to": "B", "in which": "an atom of Ir moves 2.62 Å", "top, eV": 2.54}, {"from": "B", "to": "A", "in which": "an atom of Ir moves 2.62 Å", "top, eV": 2.54}, {"from": "A", "to": "A", "in which": "the guest moves 2.24 Å", "top, eV": 0.61}]}, "run_times": ["r²SCAN relaxation of the perfect supercell, in our DFT code (108 atoms): 62 s on 16 vCPUs (AMD EPYC).", "r²SCAN single points at the full cutoff, on the fine mesh with a search for lower electronic states, and on the coarse mesh, in our DFT code, 6 runs (107 to 108 atoms): 872 to 1,072 s each on 16 vCPUs (AMD EPYC).", "single points in PBEsol, RPBE, optB86b-vdW, in our DFT code, 4 runs (107 to 108 atoms): 226 to 787 s each on 8 vCPUs (AMD EPYC).", "relaxations of a reference crystal or molecule in each functional, in our DFT code, 4 runs (1 to 2 atoms): 8 to 22 s each on 8 vCPUs (AMD EPYC).", "a search for forms and paths with the learned potential PET-OMat-S 1.0, which only proposes structures (107 atoms): 102 s on 8 vCPUs (AMD EPYC).", "a stretch of the search for the lowest path, which is many r²SCAN relaxations and elastic bands, in our DFT code (107 atoms): 1,751 s on 16 vCPUs (Intel Xeon).", "a search for single sites' forms with the learned potential PET-OMat-S 1.0, which only proposes structures, 2 runs (107 to 108 atoms): 29 to 73 s each on 4 vCPUs (AMD EPYC, Intel Xeon).", "r²SCAN relaxations of one site, in our DFT code, 2 runs (107 to 108 atoms): 82 to 91 s each on 8 vCPUs (AMD EPYC)."]}